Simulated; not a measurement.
{"formula": "InAs", "crystal": "InAs", "space_group": "F-43m", "property": "how much a point defect lowers the lattice thermal conductivity", "of": {"defect": "Fe between the atoms", "charge": 1, "unpaired_electrons": 3, "masses_amu": {"Fe": 55.8}, "1e20_per_cm3_as_percent_of_the_atoms": 0.29}, "method": {"programs": "VASP 6.6.1, with our own scripts for the relaxations and force constants", "steps": ["The defect's spin and starting structure were taken from a separate search of ours in VASP, among several structures.", "The aim was to relax it in r²SCAN in supercells of 64 and 216 sites, and in HSE06 and PBEsol in 64, in a uniform background charge, and to take its force constants from moving the nearby atoms by ±0.02 Å, for its scattering of phonons. The runs have a cutoff of 420 eV and one k-point, away from Γ, but for r²SCAN's relaxation in the small supercell, which has 4 symmetric ones."], "sites_in_the_supercells": {"small": 64, "large": 216}}, "no_result": "The electrons didn't reach self-consistency in r²SCAN by any of the solvers that were tried.", "structure": {"host": {"cell_in_Å": {"r²SCAN": {"a": 6.131}, "HSE06": {"a": 6.109}, "PBEsol": {"a": 6.123}}, "sites_in_r²SCAN": [["In", "4a", 0.0, 0.0, 0.0], ["As", "4c", 0.25, 0.25, 0.25]], "starting_structure": "a measured one from the Crystallography Open Database"}}, "notes": ["VASP prints its BRMIX warning once in a charged cell's first, rough run, since that starts from neutral atoms' density. That one is harmless."], "run_times": ["r²SCAN relaxation in VASP, 2 runs (65 atoms): 1,561 to 4,144 s each on 32 vCPUs (AMD EPYC, Intel Xeon).", "a relaxation in VASP, with no result: 3,843 s on 32 vCPUs (Intel Xeon)."]}